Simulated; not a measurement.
{"formula": "NbNi2Te2Se", "space_group": "P2_1/m", "property": "Bader charges", "method": {"name": "r²SCAN+rVV10, with Bader's analysis of the density", "program": "our DFT code", "known_error": "In our tests on over 100 crystals, our DFT code's and VASP's mean charges of an element differed by 0.01 e in the median, and by about 0.3 e at most, in perchlorates, where our DFT code's match a calculation with all the electrons."}, "notes": ["Sites are numbered by element in the order of the structure's list, and are given only where an element's atoms differ by 0.05 e or more.", "A Bader charge is not an oxidation state: in a salt it's usually smaller, and in an alloy it also counts how the atoms share the space.", "Our own script averages the atoms' charges, and gives any maximum of the density on a bond between two like atoms of a non-metal or metalloid to those atoms.", "Electrons between the atoms, as in an electride, count as an atom's unless the density has a maximum there.", "The values leave out spin–orbit coupling."], "values": {"mean_charges_e": {"Ni": -0.05, "Nb": 1.34, "Te": -0.31, "Se": -0.63}, "charges_of_unlike_sites_e": {"Ni1": -0.02, "Ni2": -0.08, "Te1": -0.22, "Te2": -0.39}, "mean_basin_volumes_Å3": {"Ni": 12.6, "Nb": 13.9, "Te": 31.6, "Se": 26.7}}, "structure": {"cell": {"a": 7.516, "b": 3.559, "c": 10.044, "beta": 106.19}, "sites": [["Ni", "2e", 0.047, 0.25, 0.4302], ["Ni", "2e", 0.5961, 0.25, 0.0908], ["Nb", "2e", 0.2204, 0.25, 0.6932], ["Te", "2e", 0.5867, 0.25, 0.8319], ["Te", "2e", 0.9483, 0.25, 0.1661], ["Se", "2e", 0.7383, 0.25, 0.4959]], "relaxed_in": "r²SCAN+rVV10", "starting_structure": "a calculated one from the Open Quantum Materials Database"}, "ground_state": {"method": "r²SCAN+rVV10", "program": "our DFT code", "energy_above_hull_meV_per_atom": 38, "magnetic_order": "none"}, "run_times": {"this_property": ["Our DFT code, r²SCAN+rVV10 single point with Bader charges (12 atoms, 336 k-points): 18 s on 16 vCPUs (AMD EPYC)."]}}